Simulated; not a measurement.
{"title": "A matched pair for the selective deposition of Mo: MoO₂Cl₂, with no inhibitor, on Mo(110) and on fluorinated HfO₂", "precursor": "MoO₂Cl₂ [dichlorodioxomolybdenum]", "co-reactant": "H₂ [hydrogen]", "series": ["Selective deposition: each precursor, with no inhibitor, on two surfaces. The first is bare Mo(110), and the second is amorphous HfO₂ with 6.7 F per nm²", "Selective deposition: MoO₂Cl₂ [dichlorodioxomolybdenum], with no inhibitor, on two surfaces. The first is bare Mo(110), and the second is each member in turn"], "method": "Plane-wave PAW DFT, on periodic slabs. Learned potentials quenched any glass and proposed the poses and paths, and r²SCAN+rVV10 refined the lowest, so it gives the structures, bond lengths and charges. The other functionals' energies are single points on those structures, with hybrids only where the slab has a gap. A lower pose or path may exist, and only a few sorts of first reaction were searched.", "known_errors": "Such calculations failed our test of whether they predict a measured selectivity. A kinetic rule, which we fixed beforehand, turned their energies into a call of growth on one surface, on the other, or with no selectivity. It was right for 22 of 50 published cases (44%), where always saying “no selectivity” is right for 25. Of the 25 selective cases it got 6 and had 3 backwards, and it called 9 of the other 25 selective. Where all the functionals agreed it was right for 19 of 38. On 24 further cases it got 11, as does that same guess. This tests the slabs, the energies and that rule together, and says nothing of any one energy's accuracy. The simpler comparisons of rates that are given here weren't tested themselves, and neither they nor the methods' agreement should be read as a forecast of whether or where a film grows. Each surface is one small, ideal patch, which is taken to stay as it is. A rate is that of the most reactive site that was found, however scarce, so a face with few such sites can seem as reactive as one with many. Steps, grain boundaries, dirt, later reactions, the precursor's decomposition in the gas and the growth of nuclei are left out, so a ratio of first steps' rates isn't a film's selectivity. This method's transition states missed our check against measurements: r²SCAN+rVV10 put 18 of 19, mostly of small molecules on silicon and metals, lower against the gas than experiments do, and was off by 0.38 eV on average (76% of their mean size, or 3.7 decades in a rate at 250 °C), and rev-vdW-DF2 by 0.30 eV (59%). A second check judged r²SCAN+rVV10's mean errors by pass marks that we fixed beforehand. Its measurements are mostly of small molecules, and its desorptions mostly of weakly bound ones, near 200 K. The 55 free-energy barriers to desorption from metals were 22% off, mostly too high, which passes, but is no better than guessing one value for all (rev-vdW-DF2 was 30% off, mostly too low, and misses). Without Au and Ag r²SCAN+rVV10's error is 32%, which would miss. The 31 on bare oxides and graphite were 18% off, which passes (rev-vdW-DF2 was 29% off, and misses). The 20 prefactors of desorption were 1.5 decades off, mostly too high, which only just passes, but is no better than guessing one value for all. The 16 free-energy barriers to a first reaction on metals were 26% off, mostly too low, which misses (rev-vdW-DF2 was 26% off, mostly too low, and misses). The 14 free-energy barriers to a layer's decomposition on metals were 51% off, mostly too high, which misses, and is no better than guessing one value for all (rev-vdW-DF2 was 50% off, and misses). The worst was four times too high, in a perfect layer that left its fragments no free site, and 3 more layers gave no value. The 10 chances that a precursor reacts at a collision were 4.2 decades off, too high in 8, which misses, and is no better than guessing one value for all (rev-vdW-DF2 was 4.0 decades off, too high in 8, and misses). About half of those references are our estimates from the dose that saturates a face, whereas the calculation is for its best site. The 12 chances that H₂ or CH₄ reacts at a collision with a metal were 1.6 decades off, too high in 12, which passes (rev-vdW-DF2 was 1.0 decades off, too high in 10, and passes). The 43 full layers' densities were 27% off, which misses. On metals the outcome was right for 42 of 43 molecules that react on heating, and 18 of 27 that leave whole, which misses. Another 5 of its slowest cases hadn't ended. No rate was checked for a precursor of Mo, Ru or Hf, on a native oxide, or for any precursor on a layer. The fluorinated HfO₂ slab isn't in its lowest form. The values here count from the slab as it was prepared, unless they say otherwise.", "definitions": "Energies are electronic ones, in eV, with no zero-point term. A binding energy, a top and a reaction energy count from the surface and the molecule apart, and are negative where they lie lower. A reaction's top is its highest saddle, or what stands in for one, and its products may lie higher still. Its barrier is that top above the whole molecule's bound state, as it's given. No barrier was searched between that state and the gas or a path's start, so the desorption barrier is taken as the binding's size. A reaction's values are those of the site where its path was followed, and its product may lie lower at another. A table of the fastest reaction's rates takes each method's own fastest at each temperature. A star marks what is bound to the surface, and ·H a molecule or ligand that has taken up a hydrogen.", "rates": {"about": "Rates are by transition-state theory, from each named method's energies on r²SCAN+rVV10's structures, with a value for each temperature. The spread is the range of the methods' logarithms. rev-vdW-DF2 and optB88-vdW are close kin, so their agreement shows little. Gases are ideal, with their translation, rigid rotation, symmetry number and spin. Calculated vibrations are r²SCAN+rVV10's harmonic ones, of the whole molecule and of the surface's light atoms that it engages. A small imaginary one counts as real, and any under 50 cm⁻¹ is raised to that. Estimated vibrations come from a rule of ours, which turns a gas's rigid motions into soft vibrations and is fitted to calculated ones, so their prefactors are only typical ones. On 919 calculated states, most of them outside that fit, it misses the free energy's thermal part by 12% on average (about 13-fold in a rate at 280 °C), and by far more with bulky ligands, so it's shifted to match a like calculated state where there is one. Every site is taken to cover 0.2 nm², to match the calculated one, to ignore its neighbours and to trap each molecule that strikes it while it's empty. Desorption follows from that by detailed balance. “At once” marks a constant over kT/h, about 10¹³ s⁻¹, where this theory fails and no spread is given. A reaction's rate is how fast an unreacted site is converted for good, if that were its only reaction. A product can fall back until its by-product leaves, or until a further step uses it up, which is assumed to take a second. Only the time that a site spends unreacted is counted, so a rate can exceed that step's. A reaction with no barrier, whose product lies below the bound molecule, is taken straight from the gas, with no wait as that molecule, so its rate is an upper limit. An H atom that splits off an arriving molecule on a metal is assumed not to return. The rate includes the wait for a molecule, so it can't exceed the collisions, and methods that all reach that limit may still differ on the barrier. Tunnelling, other conformers and a weakly bound molecule's free gliding are left out, so the spread isn't the whole error. These are single steps on an ideal face, and not rates of growth.", "celsius": [250, 400, 550], "pressures_Pa": {"precursor": 10, "co-reactant": 100}}, "surfaces": {"Mo(110)": {"is": "bare Mo(110)", "work_function_eV": {"r²SCAN+rVV10": 4.74}}, "fluorinated HfO₂": {"is": "amorphous HfO₂ with 6.7 F per nm²", "note": "This is one patch of 1.2 nm² of one glass, whose sites differ from each other and from other patches'.", "slab's_band_edges_from_the_vacuum_eV": {"r²SCAN+rVV10": {"highest_filled": -7.09, "lowest_empty": -2.74}, "HSE06-D3(BJ)": {"highest_filled": -7.78, "lowest_empty": -2.34}}}}, "precursor_on_the_clean_surfaces": {"Mo(110)": {"cell": "1.12 nm², 64 atoms before the gas, 3×3 k-points and 540 eV", "doubts": ["Some of these results are doubtful; see the notes after them."], "whole_molecule": {"held_by": "4 bonds between its Mo and the face's Mo, 4 bonds between its O and the face's Mo and 5 bonds between its Cl and the face's Mo", "shortest_distances_Å": {"its Mo to the face's Mo": 2.39, "its O to the face's Mo": 1.91, "its Cl to the face's Mo": 2.51}, "its_most_stretched_bond": "Mo–Cl, by 27%", "bader_charge_of_the_bound_molecule_e": -2.42, "binding_energy_eV": {"r²SCAN+rVV10": -5.06, "rev-vdW-DF2": -4.54, "optB88-vdW": -4.52, "spread": "0.54 eV (11%)"}, "vibrations": "calculated", "desorption": {"log10_prefactor_per_second_at_400_C": 17.6, "log10_rate_constant_per_second": {"r²SCAN+rVV10": [-30.1, -19.5, -12.7], "rev-vdW-DF2": [-25.1, -15.5, -9.5], "optB88-vdW": [-24.9, -15.4, -9.4], "spread": [5.2, 4.1, 3.3]}}}, "fastest_reaction_by_r²SCAN+rVV10_at_400_C": {"equation": "MoO₂Cl₂ → MoO₂Cl* + Cl*", "doubts": ["Some of these results are doubtful; see the notes after them."], "sort": "scission of its Mo–Cl bond", "bader_charge_of_the_gas's_atoms_at_its_end_e": -2.71, "reaction_energy_eV": {"r²SCAN+rVV10": -5.98, "rev-vdW-DF2": -5.35, "optB88-vdW": -5.3, "spread": "0.68 eV (11%)"}, "vibrations": "calculated", "notes_on_the_results": {"doubts": ["No barrier was found on the path to its product, so its rate is an upper limit.", "Its reaction energy is that of a lower form of the product, to which no way was calculated."]}}, "log10_rate_of_the_fastest_reaction_per_site_per_second": {"r²SCAN+rVV10": [4.2, 4.2, 4.1], "rev-vdW-DF2": [4.2, 4.2, 4.1], "optB88-vdW": [4.2, 4.2, 4.1], "spread": [0.0, 0.0, 0.0]}, "other_reactions": [{"equation": "MoO₂Cl₂ → MoOCl* + O* + Cl*, in which further bonds part too", "doubts": ["Some of these results are doubtful; see the notes after them."], "r²SCAN+rVV10": {"top_eV": -5.16, "reaction_energy_eV": -6.15}, "notes_on_the_results": {"doubts": ["Another proposed path, which might be lower, came to nothing in DFT.", "One of its bonds parts where no saddle was located, so its saddle is that of another stage.", "Bonds other than its own changed too, and the energies include that."]}}], "notes_on_the_results": {"doubts": ["The bound molecule has a bond far longer than in the gas (Mo–Cl, by 27%), so it's only loosely called whole.", "The single point of the bound molecule has a force of 0.18 eV/Å, where the run that made its structure had 0.02. That run had no spin, and the single point has moments."]}}, "fluorinated HfO₂": {"cell": "1.19 nm², 97 atoms before the gas, 1×1 k-points and 570 eV", "doubts": ["Some of these results are doubtful; see the notes after them."], "whole_molecule": {"held_by": "1 bond between its O and the face's Hf and 1 bond between its Mo and the face's O", "shortest_distances_Å": {"its O to the face's Hf": 2.1, "its Mo to the face's O": 2.04}, "its_most_stretched_bond": "Mo–O, by 7%", "bader_charge_of_the_bound_molecule_e": -0.09, "binding_energy_eV": {"r²SCAN+rVV10": -1.5, "rev-vdW-DF2": -1.14, "optB88-vdW": -1.3, "HSE06-D3(BJ)": -1.76, "ωB97M-V": -1.37, "spread": "0.62 eV (41%)"}, "vibrations": "calculated", "desorption": {"log10_prefactor_per_second_at_400_C": 17.7, "log10_rate_constant_per_second": {"r²SCAN+rVV10": [4.6, 7.5, 9.3], "rev-vdW-DF2": [8.1, 10.3, 11.6], "optB88-vdW": [6.5, 9.0, 10.6], "HSE06-D3(BJ)": [2.0, 5.6, 7.7], "ωB97M-V": [5.9, 8.5, 10.2], "spread": [6.1, 4.7, 3.9]}}}, "fastest_reaction_by_r²SCAN+rVV10_at_400_C": {"equation": "MoO₂Cl₂ → MoO₂Cl* + Cl*, with one of the face's O pulled off it and onto the Mo in the product's settled form", "doubts": ["Some of these results are doubtful; see the notes after them."], "sort": "scission of its Mo–Cl bond", "lengths_at_its_top_Å": {"Mo–Cl, parting": 3.07, "Mo–O, forming": 1.86, "Cl–Hf, forming": 2.8}, "bader_charge_of_the_gas's_atoms_at_its_end_e": -0.7, "barrier_eV": {"r²SCAN+rVV10": 0.57, "rev-vdW-DF2": 0.59, "optB88-vdW": 0.53, "HSE06-D3(BJ)": 0.7, "ωB97M-V": 0.42, "spread": "0.28 eV (49%)"}, "top_eV": {"r²SCAN+rVV10": -0.94, "rev-vdW-DF2": -0.54, "optB88-vdW": -0.77, "HSE06-D3(BJ)": -1.06, "ωB97M-V": -0.95, "spread": "0.52 eV (55%)"}, "reaction_energy_eV": {"r²SCAN+rVV10": -1.95, "rev-vdW-DF2": -1.56, "optB88-vdW": -1.8, "HSE06-D3(BJ)": -2.12, "ωB97M-V": -2.03, "spread": "0.56 eV (29%)"}, "vibrations": "calculated", "log10_prefactor_per_second_at_400_C": 12.9, "notes_on_the_results": {"doubts": ["By r²SCAN+rVV10 at 400 °C its product mostly falls back, so its rate rests on the assumed further step, and would be higher if that is quicker.", "Its reaction energy is that of a lower form of the product, to which no way was calculated."]}}, "log10_rate_of_the_fastest_reaction_per_site_per_second": {"r²SCAN+rVV10": [4.0, 0.6, -1.9], "rev-vdW-DF2": [0.8, -2.3, -4.3], "optB88-vdW": [3.1, -0.5, -2.8], "HSE06-D3(BJ)": [3.8, 1.9, -0.8], "ωB97M-V": [4.2, 1.2, -1.4], "spread": [3.4, 4.2, 3.5]}, "other_reactions": [{"equation": "F* + MoO₂Cl₂ → MoO₂FCl₂*, bound by one of its O in the place of that F", "r²SCAN+rVV10": {"top_eV": -0.35, "reaction_energy_eV": -1.02}, "notes_on_the_results": {"doubts": ["At 400 °C its product mostly falls back.", "A path with a saddle 0.16 eV lower was passed over, for its poorer product or its other stages."]}}, {"equation": "MoO₂Cl₂ → MoO₂Cl* + Cl*", "r²SCAN+rVV10": {"top_eV": -0.19, "reaction_energy_eV": -1.66}, "notes_on_the_results": {"doubts": ["At 400 °C its product mostly falls back."]}}], "notes_on_the_results": {"doubts": ["The face has rearranged under the bound molecule, in that 2 of its Hf–F and 1 of its Hf–O bonds parted. The binding includes that, and no barrier to it was searched for.", "D3's coefficients for Mo switch near these structures, by a step of about 0.11 eV for each such atom, so HSE06-D3(BJ)'s values are less sure."]}}}, "co_reactant_on_the_clean_surface": {"Mo(110)": {"cell": "1.12 nm², 64 atoms before the gas, 3×3 k-points and 510 eV", "whole_molecule": {"held_by": "2 bonds between its H and the face's Mo", "shortest_distances_Å": {"its H to the face's Mo": 1.88}, "its_most_stretched_bond": "H–H, by 17%", "bader_charge_of_the_bound_molecule_e": -0.17, "binding_energy_eV": {"r²SCAN+rVV10": -0.5, "rev-vdW-DF2": -0.4, "optB88-vdW": -0.35, "spread": "0.15 eV (30%)"}, "vibrations": "calculated", "desorption": {"log10_prefactor_per_second_at_400_C": 14.4, "log10_rate_constant_per_second": {"r²SCAN+rVV10": [10.2, 11.2, 11.7], "rev-vdW-DF2": [11.1, 11.9, 12.3], "optB88-vdW": [11.6, 12.3, 12.6], "spread": [1.4, 1.1, 0.9]}}}, "fastest_reaction_by_r²SCAN+rVV10_at_400_C": {"equation": "H₂ → H* + H*", "doubts": ["Some of these results are doubtful; see the notes after them."], "sort": "scission of its H–H bond", "lengths_at_its_top_Å": {"H–H, parting": 1.06}, "bader_charge_of_the_gas's_atoms_at_its_end_e": -0.98, "barrier_eV": {"r²SCAN+rVV10": 0.05, "rev-vdW-DF2": 0.07, "optB88-vdW": 0.08, "spread": "0.03 eV"}, "top_eV": {"r²SCAN+rVV10": -0.45, "rev-vdW-DF2": -0.34, "optB88-vdW": -0.27, "spread": "0.18 eV (40%)"}, "reaction_energy_eV": {"r²SCAN+rVV10": -1.62, "rev-vdW-DF2": -1.41, "optB88-vdW": -1.33, "spread": "0.29 eV (18%)"}, "vibrations": "calculated", "log10_prefactor_per_second_at_400_C": 13.0, "notes_on_the_results": {"doubts": ["By r²SCAN+rVV10 at 400 °C its H could return within a second, so its rate holds only if that H is carried off."]}}, "log10_rate_of_the_fastest_reaction_per_site_per_second": {"r²SCAN+rVV10": [6.2, 6.2, 6.1], "rev-vdW-DF2": [6.2, 6.1, 6.0], "optB88-vdW": [6.2, 6.0, 5.9], "spread": [0.0, 0.2, 0.2]}}}, "comparison": {"about": "These are calculated steps on ideal slabs, and no forecast of whether or where a film grows, even where the methods agree. A rule that we built on such steps called 22 of 50 published cases of selective deposition rightly (44%), where always saying “no selectivity” gets 25. What follows comes from the same states as the rates above. The precursor's uptake is how often an empty site gains it for at least a second. Where the bound molecule stays that long, every collision is assumed to count, less any that a calculated saddle before that state turns back. Otherwise it's the collisions times the chance of its likeliest reaction that leaves its central atom there. It has a range where a product can fall back or carry that atom off, or where the whole molecule, if it ignored its neighbours, would fill most sites but leaves within a second, as the further step that uses that state up takes a second or no time. Where r²SCAN+rVV10 has a by-product leave within that second, its calculated exit is the further step, and gives no range.", "log10_of_the_precursor's_uptake_on_Mo(110)_over_that_on_fluorinated HfO₂": {"r²SCAN+rVV10": [0.2, "0.0 to 3.5", "0.3 to 6.0"], "rev-vdW-DF2": ["0.9 to 3.4", "1.8 to 6.5", "2.3 to 8.4"], "optB88-vdW": ["0.0 to 1.1", "0.4 to 4.6", "1.0 to 6.9"], "spread": [3.2, 3.0, 2.4]}, "at_400_C": "By r²SCAN+rVV10, on Mo(110) the precursor binds by 5.1 eV and stays, and is assumed to be taken up at every collision, which is an upper limit, as any barrier on its way in is left out. On Mo(110) its bound state already has a bond far longer than in the gas, and so is partly reacted. On fluorinated HfO₂ the precursor is taken up by reacting (MoO₂Cl₂ → MoO₂Cl* + Cl*, with one of the face's O pulled off it and onto the Mo in the product's settled form), at about 10^1 s⁻¹, or at about 10^4 s⁻¹ if that product, which can fall back, is used up at once. Its calculated uptake is left undecided between the two by r²SCAN+rVV10 and optB88-vdW, but at least tenfold faster on Mo(110) by rev-vdW-DF2. It's over 1 s⁻¹ on both by r²SCAN+rVV10."}, "run_times": {"about": "Measured hours of all the calculations that this pair draws on, most of which other records share. A card is a GPU.", "programs": ["dft", "dft", "PET-MAD-S 1.6.0", "simple-dftd3 1.7"], "r²SCAN+rVV10": {"core_hours": 264.04}, "rev-vdW-DF2": {"core_hours": 22.45}, "optB88-vdW": {"core_hours": 23.94}, "HSE06-D3(BJ)": {"core_hours": 39.42}, "ωB97M-V": {"core_hours": 166.95}, "searches, and other runs": {"core_hours": 103.98, "card_hours": 0.08}}}